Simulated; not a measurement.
{"material": "amorphous SiO₂/largely crystalline HfO₂ with an oxide layer of 75% Al and 25% Sn", "family": "dipole layers between amorphous silica and largely crystalline hafnia", "design": {"dopant": "Sn", "codopant": "Al", "share": 75}, "added_cations_1e14_per_cm2": {"Al": 5.44, "Sn": 1.81}, "method": "Learned potentials made this structure. NEP89 quenched the two films, and PET-MAD relaxed them, and then, with every mass set to 25 u, melted the middle of the stack at 5000 K, held it at 3200 K for 4.5 ps, cooled it to 1400 K in 9 ps and then to 100 K, and relaxed it. r²SCAN at 500 eV (PAW, Γ point, dipole correction) then relaxed it for up to 12 steps, towards 0.12 eV/Å. Atoms tagged 0 stayed where the potentials put them, and those tagged 2 moved as one body. The undoped stacks' and crystalline oxides' values were calculated beforehand in the DFT code, with the same PAW files. A threshold shift is the vacuum step of a blank, which is the same stack with a layer of HfO₂, less this stack's.", "check_against_measurements": "This method missed its check: for six elements, differences between mean shifts were 0.32 V off, where 0.25 was allowed and predicting no change gives 0.44. That supports a large change's direction, and not its size. The other quantities are unchecked. Measured with Al alone, in other stacks: +40 mV for each 10¹⁴/cm² (Suarez-Segovia et al., IEEE Electron Device Letters), and +0.12 V for 0.56 nm of its oxide (Zheng et al., IEEE Transactions on Electron Devices, 2022). No measured shift was compared for Sn.", "limits": "There is no silicon channel, gate metal or fixed charge, and the layer was put at the interface by hand. The potentials have no explicit long-range electrostatics. PET-MAD's energies favour large dipoles more than r²SCAN's do, so it probably exaggerates differences between layers. The slab's free faces can set its gap. The melt's height is fixed by an assumed volume for each oxide, which the added thickness mostly repeats.", "note": "This is one small glass. Its step scatters from glass to glass by 0.6 to 1.2 V, depending on the layer, so only the mean of many is a prediction. A state's shares are as the DFT code divides it among the atoms, and another division would give other shares.", "zero_of_the_shifts": "The blank only adds HfO₂ to HfO₂, which should shift nothing, yet its vacuum step lies 0.26 ± 0.05 V from that of the stack with no layer, for an unknown cause. So the zero of these shifts is unsure by about that much, and those from the blank were mostly more negative than the measured ones. This layer's mean shift is negative from the blank and positive from the stack with no layer, so the calculation doesn't show which way it moves a threshold.", "threshold_shift_of_all_cells_V": {"mean": -0.05, "standard_error": 0.076, "cells": 117, "mean_from_the_stack_with_no_layer": 0.253}, "r2SCAN": {"vacuum_step_hafnia_less_silica_eV": -1.815, "slab_gap_eV": 0.823, "highest_filled_state_shares": {"O": 0.95, "Si": 0.0, "Hf": 0.04, "Al": 0.01, "Sn": 0.0}, "lowest_empty_state_shares": {"O": 0.49, "Si": 0.0, "Hf": 0.03, "Al": 0.01, "Sn": 0.48}, "threshold_shift_V": 0.42, "largest_force_left_eV_per_angstrom": 0.21, "dopants": {"Al": {"effective_coordination_number": 4.36, "oxygen_bond_angstrom": 1.836, "share_of_its_oxygens_on_Si": 0.21, "share_of_its_oxygens_on_Hf": 0.75}, "Sn": {"effective_coordination_number": 4.24, "oxygen_bond_angstrom": 1.999, "share_of_its_oxygens_on_Si": 0.22, "share_of_its_oxygens_on_Hf": 0.78}}, "Si_O_Si_bridges": 43, "oxygens_on_one_Si": 10, "O_O_bonds": 0}, "structure_from_the_learned_potentials": {"cell_angstrom": [10.5, 10.5, 29.0], "elements": "O O Si O Si O O O O O Si Si O O O O O O O Si O O Si O O O O O Si O O O O Si O Si O Si O O Si O O O Si O O O Si O Si Si Si Si Si O O O O O O O O O Si Si Si Si O Si O Si O O O Hf O O O O O O O Hf Hf O O O O O Hf Hf O O O O O O Hf Hf O O Hf O Hf O O Hf Hf O Hf Hf O O Hf O Hf O O Hf O O O O O O Hf O Hf O O Hf O O O Hf O Hf Hf O O Hf Hf O Al O O O Al Sn O O O O Al Sn O Al O Al O O O Al O", "tags": "111011001000011111000100110010101011101010011011010000000011000001111111212212121112222111212211112111111221122112221222212122221122111211222112111111111111111111111", "positions_angstrom": [[3.791, 9.74, 14.941], [10.23, 4.666, 9.656], [1.977, 0.594, 9.673], [2.556, 7.418, 8.87], [10.318, 1.678, 11.66], [4.724, 2.367, 12.31], [2.048, 0.667, 8.043], [3.734, 3.728, 6.11], [1.639, 9.542, 9.991], [0.396, 8.59, 7.826], [4.088, 7.032, 8.52], [5.14, 9.681, 6.991], [4.251, 5.845, 7.433], [9.964, 0.363, 12.531], [5.322, 10.352, 12.262], [8.201, 4.111, 12.749], [0.206, 7.321, 10.062], [0.838, 5.489, 11.825], [7.866, 5.01, 7.721], [4.957, 4.532, 6.794], [5.914, 10.472, 8.193], [8.251, 0.013, 9.402], [1.022, 4.642, 8.684], [4.654, 8.32, 7.73], [6.63, 1.505, 10.786], [6.442, 8.884, 10.36], [7.579, 8.41, 8.021], [7.849, 2.363, 8.46], [0.13, 6.25, 15.796], [9.134, 9.117, 5.949], [10.381, 5.162, 14.641], [1.551, 3.405, 7.772], [7.228, 4.232, 10.109], [1.189, 8.236, 9.174], [7.398, 8.832, 12.846], [10.211, 5.935, 10.724], [4.939, 7.849, 12.193], [7.139, 3.821, 8.54], [3.472, 5.748, 11.898], [9.204, 5.132, 5.578], [2.262, 4.866, 11.323], [6.347, 9.361, 5.916], [3.873, 10.435, 6.318], [2.267, 4.941, 9.68], [6.075, 8.973, 11.946], [7.524, 7.031, 5.834], [6.163, 5.595, 11.951], [0.842, 1.464, 10.407], [2.306, 0.413, 6.46], [3.329, 1.178, 10.353], [7.704, 5.474, 6.172], [7.001, 9.549, 9.016], [0.225, 5.644, 5.965], [2.143, 3.384, 6.23], [7.676, 8.526, 6.396], [5.615, 3.677, 8.011], [6.231, 4.824, 5.766], [2.024, 1.841, 5.726], [4.884, 6.595, 9.844], [9.06, 2.202, 10.801], [0.423, 7.21, 5.509], [0.58, 5.734, 7.559], [1.295, 9.807, 5.794], [1.266, 4.502, 5.401], [0.193, 8.676, 6.234], [4.873, 6.408, 11.469], [7.587, 4.947, 11.542], [7.964, 1.537, 9.871], [8.707, 6.12, 11.23], [5.964, 1.34, 12.254], [2.475, 3.347, 11.723], [3.241, 1.932, 11.825], [9.112, 6.833, 21.765], [1.729, 6.723, 16.047], [7.362, 9.586, 23.538], [5.615, 8.297, 23.158], [6.449, 3.822, 15.544], [2.116, 4.313, 21.575], [7.52, 0.901, 19.855], [3.866, 1.903, 23.597], [7.254, 6.082, 17.623], [5.594, 0.971, 16.449], [3.254, 8.42, 19.342], [9.118, 3.055, 23.163], [0.364, 0.469, 22.064], [5.62, 4.305, 21.578], [0.368, 1.903, 23.592], [4.729, 5.727, 17.406], [0.158, 0.18, 19.931], [0.146, 2.759, 12.823], [9.113, 8.298, 23.157], [9.269, 1.535, 18.792], [3.859, 9.588, 23.532], [7.363, 7.146, 23.585], [4.059, 0.258, 19.992], [5.874, 7.587, 19.377], [3.846, 5.69, 19.889], [8.839, 10.174, 15.158], [7.364, 5.714, 22.058], [7.118, 2.042, 15.44], [7.788, 1.976, 17.503], [5.658, 9.775, 18.258], [5.65, 5.135, 19.146], [2.136, 4.867, 18.018], [7.21, 8.127, 18.048], [3.861, 7.148, 23.584], [3.864, 4.343, 23.53], [1.51, 3.912, 19.513], [3.116, 6.681, 18.076], [0.359, 9.589, 23.529], [3.862, 5.716, 22.058], [10.393, 9.672, 16.555], [7.459, 5.305, 20.004], [7.368, 1.901, 23.599], [3.864, 0.469, 22.07], [0.366, 4.344, 23.526], [3.242, 7.644, 14.909], [5.618, 9.556, 21.58], [2.114, 6.836, 21.76], [5.618, 3.052, 23.165], [2.117, 1.584, 21.776], [10.006, 3.384, 19.042], [5.614, 6.83, 21.768], [8.81, 9.771, 18.039], [2.111, 9.559, 21.574], [9.116, 4.308, 21.575], [2.117, 3.055, 23.161], [5.617, 1.58, 21.783], [6.077, 1.373, 18.482], [9.902, 7.798, 15.586], [9.114, 1.584, 21.779], [7.365, 0.467, 22.071], [0.402, 5.661, 19.976], [0.103, 1.054, 17.322], [8.925, 7.577, 19.196], [2.113, 8.3, 23.154], [2.058, 8.46, 13.585], [6.192, 5.762, 15.74], [0.363, 5.718, 22.053], [7.368, 4.342, 23.533], [9.108, 9.559, 21.578], [9.18, 5.538, 18.942], [2.218, 10.259, 19.211], [0.364, 7.148, 23.58], [9.817, 9.089, 19.42], [6.668, 8.405, 16.129], [5.457, 3.196, 18.798], [4.654, 6.328, 14.643], [4.501, 9.903, 16.604], [2.05, 2.009, 16.797], [0.908, 0.158, 14.993], [3.856, 8.143, 16.816], [9.127, 2.377, 14.859], [2.986, 0.146, 17.39], [9.884, 0.866, 14.194], [8.02, 8.327, 14.631], [10.004, 5.709, 17.179], [4.897, 9.053, 19.76], [2.511, 0.962, 12.856], [9.6, 3.821, 13.779], [2.036, 2.034, 18.978], [6.857, 1.479, 13.57], [7.661, 6.405, 14.611], [2.342, 10.142, 13.932], [0.782, 8.892, 18.282]]}, "structure_after_r2SCAN": {"cell_angstrom": [10.5, 10.5, 29.0], "elements": "O O Si O Si O O O O O Si Si O O O O O O O Si O O Si O O O O O Si O O O O Si O Si O Si O O Si O O O Si O O O Si O Si Si Si Si Si O O O O O O O O O Si Si Si Si O Si O Si O O O Hf O O O O O O O Hf Hf O O O O O Hf Hf O O O O O O Hf Hf O O Hf O Hf O O Hf Hf O Hf Hf O O Hf O Hf O O Hf O O O O O O Hf O Hf O O Hf O O O Hf O Hf Hf O O Hf Hf O Al O O O Al Sn O O O O Al Sn O Al O Al O O O Al O", "tags": "111011001000011111000100110010101011101010011011010000000011000001111111212212121112222111212211112111111221122112221222212122221122111211222112111111111111111111111", "positions_angstrom": [[3.758, 9.589, 14.75], [10.217, 4.656, 9.654], [1.978, 0.585, 9.652], [2.556, 7.418, 8.87], [10.282, 1.518, 11.619], [4.7, 2.399, 12.282], [2.048, 0.667, 8.043], [3.734, 3.728, 6.11], [1.664, 9.538, 10.006], [0.396, 8.59, 7.826], [4.088, 7.032, 8.52], [5.14, 9.681, 6.991], [4.251, 5.845, 7.433], [10.005, 0.178, 12.491], [5.207, 10.364, 12.161], [8.122, 4.052, 12.701], [0.201, 7.32, 10.072], [0.772, 5.465, 11.832], [7.866, 5.01, 7.721], [4.957, 4.532, 6.794], [5.914, 10.472, 8.193], [8.244, -0.007, 9.447], [1.022, 4.642, 8.684], [4.654, 8.32, 7.73], [6.56, 1.52, 10.708], [6.351, 8.857, 10.306], [7.579, 8.41, 8.021], [7.849, 2.363, 8.46], [-0.0, 6.125, 15.66], [9.134, 9.117, 5.949], [10.305, 5.038, 14.514], [1.551, 3.405, 7.772], [7.2, 4.224, 10.109], [1.189, 8.236, 9.174], [7.314, 8.855, 12.722], [10.172, 5.935, 10.704], [4.841, 7.852, 12.199], [7.139, 3.821, 8.54], [3.398, 5.774, 11.909], [9.204, 5.132, 5.578], [2.204, 4.87, 11.327], [6.347, 9.361, 5.916], [3.873, 10.435, 6.318], [2.254, 4.93, 9.699], [5.96, 8.982, 11.863], [7.524, 7.031, 5.834], [6.11, 5.592, 11.954], [0.814, 1.438, 10.381], [2.306, 0.413, 6.46], [3.303, 1.24, 10.327], [7.704, 5.474, 6.172], [7.001, 9.549, 9.016], [0.225, 5.644, 5.965], [2.143, 3.384, 6.23], [7.676, 8.526, 6.396], [5.615, 3.677, 8.011], [6.231, 4.824, 5.766], [2.024, 1.841, 5.726], [4.859, 6.58, 9.857], [9.012, 2.124, 10.853], [0.423, 7.21, 5.509], [0.58, 5.734, 7.559], [1.295, 9.807, 5.794], [1.266, 4.502, 5.401], [0.193, 8.676, 6.234], [4.817, 6.396, 11.466], [7.535, 4.95, 11.521], [7.931, 1.527, 9.854], [8.67, 6.112, 11.236], [5.903, 1.332, 12.163], [2.381, 3.358, 11.787], [3.215, 1.98, 11.792], [8.871, 6.545, 21.518], [1.586, 6.653, 15.873], [7.122, 9.298, 23.292], [5.374, 8.009, 22.912], [6.262, 3.611, 15.372], [1.876, 4.025, 21.329], [7.302, 0.598, 19.682], [3.625, 1.615, 23.351], [7.118, 5.934, 17.293], [5.452, 0.757, 16.306], [3.054, 8.032, 19.143], [8.878, 2.766, 22.916], [0.123, 0.181, 21.818], [5.379, 4.017, 21.332], [0.127, 1.615, 23.345], [4.588, 5.405, 17.199], [-0.052, -0.049, 19.713], [0.015, 2.491, 12.945], [8.872, 8.009, 22.911], [9.042, 1.4, 18.767], [3.619, 9.299, 23.286], [7.123, 6.857, 23.339], [3.792, -0.066, 19.756], [5.595, 7.256, 19.12], [3.449, 5.247, 19.604], [8.85, 10.076, 14.977], [7.123, 5.426, 21.812], [7.01, 1.877, 15.347], [7.602, 1.796, 17.437], [5.448, 9.51, 18.104], [5.362, 4.787, 18.984], [1.909, 4.692, 17.56], [6.974, 7.848, 17.844], [3.62, 6.859, 23.338], [3.623, 4.054, 23.284], [1.449, 3.896, 19.206], [2.963, 6.402, 17.714], [0.119, 9.3, 23.283], [3.622, 5.428, 21.812], [10.074, 9.396, 16.482], [7.203, 5.006, 19.717], [7.127, 1.613, 23.353], [3.624, 0.181, 21.824], [0.125, 4.056, 23.28], [3.087, 7.545, 14.661], [5.377, 9.268, 21.334], [1.874, 6.547, 21.514], [5.378, 2.763, 22.919], [1.876, 1.295, 21.53], [9.873, 3.193, 18.845], [5.373, 6.541, 21.522], [8.583, 9.503, 17.846], [1.871, 9.271, 21.328], [8.876, 4.02, 21.329], [1.876, 2.767, 22.914], [5.376, 1.292, 21.537], [5.869, 1.097, 18.319], [9.717, 7.64, 15.432], [8.874, 1.296, 21.532], [7.125, 0.178, 21.825], [0.223, 5.474, 19.712], [-0.191, 0.829, 17.215], [8.626, 7.343, 19.048], [1.872, 8.011, 22.908], [1.744, 8.533, 13.599], [5.996, 5.537, 15.496], [0.122, 5.43, 21.807], [7.128, 4.053, 23.287], [8.867, 9.27, 21.332], [8.966, 5.311, 18.733], [1.996, 9.707, 19.134], [0.124, 6.86, 23.334], [9.491, 8.854, 19.331], [6.475, 8.479, 15.95], [5.15, 2.877, 18.617], [4.434, 6.134, 14.47], [4.538, 9.599, 16.382], [1.679, 1.332, 16.719], [1.011, 0.415, 15.021], [3.781, 7.9, 16.56], [9.001, 2.323, 14.887], [2.772, -0.246, 17.22], [9.844, 0.937, 14.068], [7.837, 8.244, 14.471], [9.857, 5.586, 17.025], [4.705, 8.739, 19.568], [2.51, 0.987, 12.824], [9.466, 3.714, 13.734], [1.966, 2.005, 18.515], [6.84, 1.371, 13.462], [7.451, 6.34, 14.44], [2.331, 10.133, 13.813], [0.496, 8.576, 18.175]]}, "run_times": ["melt and quench of 2 cells with the learned potential PET-MAD, 64 runs (165 atoms): 2,051 to 6,573 s each on 4 vCPUs (AMD EPYC, Intel Xeon).", "r²SCAN relaxation, 127 runs (165 atoms): 98 to 1,062 s each on 16 vCPUs (AMD EPYC, Intel Xeon).", "HSE06 single point, 3 runs (165 atoms): 389 to 684 s each on 16 vCPUs (AMD EPYC)."]}